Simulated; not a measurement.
{"reaction": "Ir(allyl)(C2H4)2 + NH3 → Ir(NH2)(C2H4)2 + propene", "what": "Exchange of allyl in (allyl)bis(ethylene)iridium with NH3, in the gas", "ligands": {"allyl": "allyl", "C2H4": "ethylene", "NH2": "amido"}, "about": "Each species is calculated as one uncharged molecule in vacuum, in its lowest form found, whatever its form in a real solid, liquid or vapour. Molecules are chosen to fill series, and some have never been made.", "series": ["Exchange of X in Ir(C2H4)2X with NH3, in the gas"], "method": {"program": "The DFT code, in Gaussian basis sets, with all electrons and scalar relativity (X2C).", "structures": "Shapes, conformers and spins were searched with the learned potential OrbMol-v2. The lowest few of each spin were then relaxed in PBE0-D3(BJ), which also gave the harmonic vibrations. That used x2c-TZVPPall on C and H, and the energies' basis on other atoms.", "energies": "Single points on those structures, each with a search for lower electronic states, in x2c-TZVPPall (quadruple zeta from K on) with added diffuse functions, and with no counterpoise correction. Open shells are unrestricted, and so is a singlet where that lowers it. Each species has the spin that is lowest in ωB97M-V, which is the main method. ωB97M(2) is a double hybrid. Its second-order term can fail badly for a partly filled d shell, above all in the first row.", "CCSD(T)": "On restricted Hartree–Fock orbitals, in x2c-TZVPPall, plus MP2's change on going to x2c-QZVPPall with added diffuse functions. Hf to Hg instead have cc-pwCVTZ-PP and cc-pwCVQZ-PP, with core potentials. The valence is correlated, with any shells just under it, and the rest is frozen. It isn't extrapolated to a complete basis.", "thermal_terms": "An ideal gas at 1 bar, of rigid rotors with PBE0-D3(BJ)'s unscaled harmonic vibrations. The entropy of modes under about 100 cm⁻¹ is damped by Grimme's formula. Only one conformer counts, so entropies and free energies of floppy molecules are rough. All the methods share these terms, and the spin–orbit shift.", "charges_and_bond_orders": "Intrinsic charges and spin populations come from the DFT code's own form of intrinsic atomic orbitals, and bond orders are Wiberg–Mayer indices in similar orbitals.", "spin_orbit_coupling": "Its shift is that of self-consistent two-component PBE0, in a triple-zeta basis with spin–orbit core potentials on heavy atoms. A light degenerate radical has its first-order lowering instead, and a free F, Cl or Br atom has its hydride's shift plus that lowering (an atom's from the DFT code's built-in PBE atom)."}, "check_against_measurements": "This reaction counts as unchecked, as the check had too few cases like it. On 30 measured exchange enthalpies (nearly all the mean, per ligand, of replacing all of a centre's halides, methyls or hydrides with HF or water), ωB97M-V is off by a mean of 5 kJ/mol (11%), and passes the marks that were set beforehand.", "check_of_the_search": "Of 139 random reactions that were searched again, with 2.5 times the effort and other random starts, 0 of 263 species and 2 of 32 saddles came out over 4 kJ/mol lower. The largest fall in a barrier was 41 kJ/mol (13%). The reaction enthalpies moved by a mean of 0.1 kJ/mol (0.04%). That leaves out 1 whose repeat hadn't ended.", "products_less_reactants": {"enthalpy_at_298_K_kJ_per_mol": {"ωB97M-V": 110.6, "PBE0-D3(BJ)": 109.3, "r²SCAN-D4": 104.9, "ωB97M(2)": 122.8, "CCSD(T)": 110.1}, "agreement": "The 5 values agree on its sign. They span 18 kJ/mol, or 16% of ωB97M-V's.", "its_parts_kJ_per_mol": {"ωB97M-V electronic energy": 115.0, "spin–orbit shift": -2.7, "PBE0-D3(BJ) zero-point energy": -1.0, "heating to 298 K": -0.8}, "PBE0-D3(BJ)_entropy_at_298_K_J_per_mol_K": 45, "ωB97M-V_Gibbs_energy_at_1_bar_kJ_per_mol": {"298 K": 97, "500 K": 89, "700 K": 81}, "D3(BJ)_dispersion's_part_of_PBE0's_value_kJ_per_mol": 9.8}, "barrier": {"path": "One step, in the reactant's spin, in which one molecule of the co-reactant binds to the centre, and passes a hydrogen to the leaving ligand's donor atom. No other mechanism was searched, and one may be faster. Any complex of the two reactants isn't calculated here. Where a Lewis acid meets a base such as NH3 or H2O, the barrier from their complex can be higher by 100 kJ/mol or more.", "search": "It's the lowest found in 32 tries with the learned potential OrbMol-v2, refined in PBE0-D3(BJ). It was followed downhill to both sides in PBE0-D3(BJ) too.", "check_against_measurements": "This kind of step is unchecked, as the check had no such case. A check on 9 measured activation energies (of β-hydride elimination from alkyls of B, Al and Ga, and of the decay of SiH4, Si2H6 and GeH4) missed its marks, as only 5 gave a saddle in PBE0. With ωB97M-V added for such saddles, 9 of the same cases give one, and ωB97M-V is off by a mean of 10 kJ/mol (6.3%), and most on Si2H6, whose saddle lies under its products. Its changes between like molecules are 83% off, and too few are clear for a verdict.", "from_the_separate_reactants_to_the_saddle_without_tunnelling": {"enthalpy_at_298_K_kJ_per_mol": {"ωB97M-V": 115.1, "PBE0-D3(BJ)": 103.0, "r²SCAN-D4": 98.3, "ωB97M(2)": 112.3, "CCSD(T)": 116.1}, "agreement": "The 5 values agree on its sign. They span 18 kJ/mol, or 15% of ωB97M-V's.", "its_parts_kJ_per_mol": {"ωB97M-V electronic energy": 124.8, "spin–orbit shift": -1.3, "PBE0-D3(BJ) zero-point energy": -1.9, "heating to 298 K": -6.4}, "PBE0-D3(BJ)_entropy_at_298_K_J_per_mol_K": -173, "ωB97M-V_Gibbs_energy_at_1_bar_kJ_per_mol": {"298 K": 167, "500 K": 201, "700 K": 235}, "D3(BJ)_dispersion's_part_of_PBE0's_value_kJ_per_mol": -15.4}, "saddle_in_PBE0-D3(BJ)": {"imaginary_wavenumber_cm⁻¹": 1594, "breaking": [{"bond": "N–H", "length_Å": 1.412, "order": 0.34}, {"bond": "Ir–C", "length_Å": 2.367, "order": 0.15}], "forming": [{"bond": "C–H", "length_Å": 1.386, "order": 0.46}, {"bond": "Ir–N", "length_Å": 2.087, "order": 0.49}], "moving_hydrogen's_intrinsic_charge_e": 0.24, "centre's_intrinsic_charge_e": 0.93, "atoms_Å": "Ir 0.000 0.000 0.000; C 0.057 0.815 2.221; C 0.124 1.820 1.158; C -0.932 2.062 0.284; H -0.786 0.943 2.908; H 0.979 0.629 2.760; H 1.061 2.340 0.994; H -0.803 2.796 -0.501; H -1.957 1.859 0.566; C -0.520 -1.071 -1.700; C 0.164 -1.932 -0.771; H -0.040 -0.805 -2.634; H -1.601 -1.141 -1.786; H 1.171 -2.252 -1.020; H -0.389 -2.696 -0.232; C 2.120 0.133 -0.112; C 1.558 0.812 -1.208; H 2.513 0.690 0.733; H 2.576 -0.838 -0.252; H 1.521 1.896 -1.218; H 1.603 0.366 -2.193; N -1.756 -0.677 0.901; H -0.742 -0.225 1.774; H -2.589 -0.138 0.716; H -1.933 -1.655 0.729"}}, "rates": {"method": "Transition-state theory for this one path, with no tunnelling or recrossing, for a free precursor molecule in 100 Pa of the co-reactant. It's capped where the step or its reverse would outrun the collisions of hard spheres 5 Å across. Where the two bind by over about 90 kJ/mol, most of the precursor can be held as their complex, and reacts more slowly than this. It's the forward rate alone, in the high-pressure limit, so a small molecule at a reactor's pressure can be far slower, and a surface far faster. The rates aren't checked against measurements, and an error of 10 kJ/mol changes one 8-fold at 300 °C. The methods share their entropies, whose error can be tenfold too, and isn't in the spread.", "200 °C": {"log10_of_the_rate_per_s": {"ωB97M-V": -11.7, "PBE0-D3(BJ)": -10.4, "r²SCAN-D4": -9.9, "ωB97M(2)": -11.4, "CCSD(T)": -11.9}, "spread_across_methods_in_powers_of_ten": 2.0, "in_ωB97M-V": {"set_by": "the saddle", "ΔH_kJ_per_mol": 115, "log10_of_the_prefactor_of_exp(−ΔH/RT)_per_s": 1.0}}, "300 °C": {"log10_of_the_rate_per_s": {"ωB97M-V": -9.4, "PBE0-D3(BJ)": -8.3, "r²SCAN-D4": -7.9, "ωB97M(2)": -9.2, "CCSD(T)": -9.5}, "spread_across_methods_in_powers_of_ten": 1.6, "in_ωB97M-V": {"set_by": "the saddle", "ΔH_kJ_per_mol": 116, "log10_of_the_prefactor_of_exp(−ΔH/RT)_per_s": 1.2}}, "400 °C": {"log10_of_the_rate_per_s": {"ωB97M-V": -7.8, "PBE0-D3(BJ)": -6.8, "r²SCAN-D4": -6.5, "ωB97M(2)": -7.5, "CCSD(T)": -7.8}, "spread_across_methods_in_powers_of_ten": 1.4, "in_ωB97M-V": {"set_by": "the saddle", "ΔH_kJ_per_mol": 117, "log10_of_the_prefactor_of_exp(−ΔH/RT)_per_s": 1.3}}}, "species": [{"species": "Ir(allyl)(C2H4)2", "name": "(allyl)bis(ethylene)iridium", "formula": "C7H13Ir", "spin": "singlet", "spins_tried": ["singlet", "triplet"], "starts_relaxed": {"by the learned potential": 38, "by DFT, until clearly higher": 2}, "in_PBE0-D3(BJ)": {"bonds_to_the_centre": [{"ligand": "allyl", "count": 1, "binds": "by 3 of its 3 possible donor atoms", "distances_Å": {"Ir–C": [2.137, 2.154, 2.154]}, "sum_of_those_bonds'_orders": 1.36, "ligand's_intrinsic_charge_e": -0.25}, {"ligand": "C2H4", "count": 1, "binds": "by 2 of its 2 possible donor atoms", "distances_Å": {"Ir–C": [2.117, 2.123]}, "sum_of_those_bonds'_orders": 1.05, "ligand's_intrinsic_charge_e": -0.25}, {"ligand": "C2H4", "count": 1, "binds": "by 2 of its 2 possible donor atoms", "distances_Å": {"Ir–C": [2.117, 2.157]}, "sum_of_those_bonds'_orders": 1.12, "ligand's_intrinsic_charge_e": -0.15}], "angles_degrees": {"C2H4–Ir–C2H4": [105], "C2H4–Ir–allyl": [117, 137]}, "centre's_charge_e": {"intrinsic": 0.65, "Bader": 0.48}, "dipole_moment_D": 0.58, "highest_filled_level_eV": -5.81, "orbital_gap_eV": 4.98, "zero_point_energy_kJ_per_mol": 473.8, "entropy_at_298_K_J_per_mol_K": 405, "strongest_harmonic_infrared_bands_[cm⁻¹,km/mol]": [[404, 19], [1240, 50], [3119, 36], [3129, 28], [3220, 18]], "atoms_Å": "Ir 0.000 0.000 0.000; C 0.067 1.196 1.790; C -0.388 1.978 0.708; C -1.549 1.496 0.054; H -0.647 0.741 2.470; H 1.029 1.432 2.230; H 0.225 2.763 0.279; H -1.879 1.966 -0.863; H -2.345 1.066 0.658; C -1.099 -0.695 -1.678; C 0.015 -1.530 -1.463; H -1.102 0.034 -2.480; H -2.085 -1.032 -1.374; H 0.882 -1.468 -2.113; H -0.144 -2.503 -1.011; C 1.581 -1.169 0.886; C 2.111 -0.125 0.104; H 1.573 -1.079 1.966; H 1.610 -2.187 0.521; H 2.524 0.756 0.585; H 2.533 -0.331 -0.873"}}, {"species": "NH3", "name": "ammonia", "formula": "H3N", "smiles": "N", "spin": "singlet"}, {"species": "Ir(NH2)(C2H4)2", "name": "amidobis(ethylene)iridium", "formula": "C4H10IrN", "spin": "singlet", "spins_tried": ["singlet", "triplet"], "starts_relaxed": {"by the learned potential": 38, "by DFT, until clearly higher": 4}, "in_PBE0-D3(BJ)": {"bonds_to_the_centre": [{"ligand": "NH2", "count": 1, "distances_Å": {"Ir–N": 1.912}, "bond_order": 0.84, "relaxed_force_constant_N_per_m": 368, "ligand's_intrinsic_charge_e": -0.34}, {"ligand": "C2H4", "count": 1, "binds": "by 2 of its 2 possible donor atoms", "distances_Å": {"Ir–C": [2.078, 2.13]}, "sum_of_those_bonds'_orders": 1.13, "ligand's_intrinsic_charge_e": -0.33}, {"ligand": "C2H4", "count": 1, "binds": "by 2 of its 2 possible donor atoms", "distances_Å": {"Ir–C": [2.045, 2.08]}, "sum_of_those_bonds'_orders": 1.45, "ligand's_intrinsic_charge_e": -0.08}], "angles_degrees": {"C2H4–Ir–C2H4": [101], "C2H4–Ir–N": [99, 159]}, "centre's_charge_e": {"intrinsic": 0.75, "Bader": 0.67}, "dipole_moment_D": 0.98, "highest_filled_level_eV": -6.07, "orbital_gap_eV": 4.45, "zero_point_energy_kJ_per_mol": 354.1, "entropy_at_298_K_J_per_mol_K": 378, "strongest_harmonic_infrared_bands_[cm⁻¹,km/mol]": [[501, 20], [648, 71], [668, 89], [1234, 52], [3102, 26]], "atoms_Å": "Ir 0.000 0.000 0.000; N 1.134 0.053 1.538; H 1.475 -0.757 2.043; H 1.202 0.866 2.138; C 0.136 0.231 -2.061; C -1.236 0.141 -1.729; H 0.559 1.211 -2.288; H 0.652 -0.594 -2.542; H -1.778 -0.772 -1.956; H -1.851 1.035 -1.736; C -1.770 -0.718 0.824; C -0.873 -1.783 0.493; H -1.843 -0.411 1.864; H -2.676 -0.561 0.255; H -1.075 -2.412 -0.369; H -0.337 -2.294 1.289"}}, {"species": "propene", "name": "propene", "formula": "C3H6", "smiles": "C=CC", "spin": "singlet"}], "run_times": ["search over shapes, conformers and spins, with the learned potential OrbMol-v2, 4 runs (4 to 21 atoms): 11 to 293 s each on 4 vCPUs (AMD EPYC).", "PBE0-D3(BJ) relaxations and vibrations, in the DFT code, 2 runs (16 to 21 atoms): 351 to 595 s each on 8 vCPUs (AMD EPYC).", "single points in four functionals, with PBE0's charges and bond orders, in the DFT code, 2 runs (16 to 21 atoms): 193 to 319 s each on 8 vCPUs (AMD EPYC).", "PBE0-D3(BJ) relaxations and vibrations, in the DFT code, 2 runs (4 to 9 atoms): 7 to 12 s each on 4 vCPUs (AMD EPYC).", "single points in four functionals, with PBE0's charges and bond orders, in the DFT code, 2 runs (4 to 9 atoms): 15 to 27 s each on 4 vCPUs (AMD EPYC).", "PBE0 single points without and with spin–orbit coupling, in the DFT code, 2 runs (21 to 25 atoms): 18 to 21 s each on 8 vCPUs (AMD EPYC).", "CCSD(T) in a triple-zeta basis, and MP2 in a quadruple-zeta one, in the DFT code (21 atoms): 330 s on 32 vCPUs (AMD EPYC).", "PBE0 single points without and with spin–orbit coupling, in the DFT code, 3 runs (4 to 16 atoms): 3 to 17 s each on 4 vCPUs (AMD EPYC).", "CCSD(T) in a triple-zeta basis, and MP2 in a quadruple-zeta one, in the DFT code (4 atoms): 3 s on 4 vCPUs (AMD EPYC).", "CCSD(T) in a triple-zeta basis, and MP2 in a quadruple-zeta one, in the DFT code (16 atoms): 243 s on 16 vCPUs (AMD EPYC).", "CCSD(T) in a triple-zeta basis, and MP2 in a quadruple-zeta one, in the DFT code (9 atoms): 7 s on 8 vCPUs (AMD EPYC).", "search for the saddle point, with the learned potential OrbMol-v2 (25 atoms): 468 s on 4 vCPUs (AMD EPYC).", "PBE0-D3(BJ) saddle search and vibrations, in the DFT code (25 atoms): 430 s on 16 vCPUs (AMD EPYC).", "single points in four functionals, with PBE0's charges and bond orders, in the DFT code (25 atoms): 194 s on 16 vCPUs (AMD EPYC).", "CCSD(T) in a triple-zeta basis, and MP2 in a quadruple-zeta one, in the DFT code (25 atoms): 32 s on one H200."]}